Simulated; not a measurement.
{"fragment": "Ru(CO)5", "formula": "RuC5O5", "covered_by": "H*, 16 in the cell, or 10.1 a nm²", "face": "Ru(0001)", "about": "Part of a network of reactions for the thermal atomic layer deposition of Ru on itself. The slab was cut from the crystal at rev-vdW-DF2's lattice (a = 2.711, c = 4.276 Å), and is 6.4 Å thick, with its lowest 50% of atoms held. In rev-vdW-DF2's tests of this slab with Cl, CO and an adatom, a finer k-mesh than the energies' moved an energy of adsorption by up to 0.01 eV (0.5%), a wider cell (where the site was the same) by 0.01 eV (0.6%), and more held layers by 0.07 eV (3.3%), where the percentages are of those energies' mean size.", "method": "Plane-wave PAW DFT in our DFT code. rev-vdW-DF2 made the structures and vibrations, from starts that learned potentials proposed, and r²SCAN+rVV10, optB88-vdW and RPBE are single points on those structures. optB88-vdW is close kin to rev-vdW-DF2, so their agreement shows little. RPBE has no dispersion, so it binds large fragments too weakly, to the slab and to each other. A star marks what is adsorbed. Energies are electronic, with no zero-point energy unless they say so. PET-MAD ran with D3 dispersion. The slab is Ru100, with its lowest 50 atoms held, in a cell of 1.59 nm² by 25 Å, with a dipole correction. Its k-mesh is 2×2 shifted for structures and 3×3 shifted for energies, which are extrapolated from a Gaussian smearing of 0.2 eV. Each energy had a search for lower electronic states. rev-vdW-DF2's also tested for a magnet, and the other methods have spin only where it found one. In a bond or a structure the slab's atoms are marked (s) and the layer's (l), and z is from the slab's highest atom under the layer alone. Atoms count as bonded within 1.22 times the sum of their covalent radii plus 0.1 Å, and hollows of different stacking aren't told apart. Wavenumbers are with the slab held still, so by the reduced mass the stretch of a bond to one of its atoms is too low, by up to about half where that atom is much the lighter. The layer is held still too, so the stretch of a heavy atom's bond to one of its light atoms can be several times too low. The layer's copies are spectators, and whatever the equation names is added to them. Every structure has that same count, which stay whole on the slab but are arranged anew, and its energy is taken against the layer alone, as its own search arranged it, which needn't be the lowest way. What is added can squeeze the spectators into the rest of a small cell, which can cost more than on a wide face at this coverage. Only a metal atom that is added, bare or in a complex, may bond to spectators, and not if one of its ligands is their like. Any other bond to one counts as another species, and so as another step. Whether such a layer would form, or last at a process's temperature, isn't tested here.", "the_layer_alone_in_rev-vdW-DF2": {"copies_by_their_bonds": {"H to 3 Ru": 16}}, "known_errors": ["Against 9 binding energies of H, O and small molecules on Ru, Rh and Ir, derived from measurements, the mean absolute error was 0.33 eV (29% of the mean size) in rev-vdW-DF2, 0.49 (43%) in r²SCAN+rVV10, 0.33 (29%) in optB88-vdW and 0.29 (25%) in RPBE. In rev-vdW-DF2, all of them were too strong. RPBE's error is mostly that of NH₃ and two alkanes, which it binds too weakly or not at all. In rev-vdW-DF2, 7 differences between them of over 0.2 eV (0.61 on average) were 25% off, and 100% had the right sign. So rev-vdW-DF2 missed our pass mark (0.2 eV and 25%, with differences under 50% off and 85% right in sign). Trends between faces are barely tested. No measured case had a halogen, a precursor or a large ligand, or was on Mo or a compound.", "In all 26 whole reactions that were checked against tabulated enthalpies (of metal halides, carbonyls and RuO₄), all four methods put the way from the gaseous precursor to the film too far uphill, by a mean 1.6 to 1.9 eV a molecule (47% to 57% of the mean size). Their spread doesn't show this error, and how it's shared among the steps is unknown.", "That check is of clean faces. Among spectators only two values were checked, water's binding among O on Ru and CO's barrier to burning among O on Rh (with 0.44 of a layer, against the measured 0.5), and the mean absolute error was 0.18 eV (20% of the mean size) in rev-vdW-DF2, 0.33 (37%) in r²SCAN+rVV10, 0.18 (21%) in optB88-vdW and 0.27 (30%) in RPBE. These are too few for a pass.", "A lower arrangement may exist. A fragment that is no step's reactant has seldom had such a start.", "Of 161 random states and tops on covered faces, a search twice as long from another seed found one lower by over 0.1 eV for 29 (18%), by 1.12 eV at most, and only a higher one for 25. It found one for 1 of the 2 that had none.", "In 14 random cases with no spin in the narrower cells, VASP's r²SCAN+rVV10 gave the saddles' heights over their two ends within 0.008 eV of this program's on average (1.0% of their mean size), and 0.04 eV at worst."], "search": "The learned potential PET-MAD relaxed 56 starts, and then 32 changes to the lowest. The starts brought the free molecule down onto the layer or into a hole in it, or took its poses from the clean face, so a lower form may lie behind a barrier. One more had DFT's state on the clean face, held while the spectators settled. Some were set aside, as it broke up (14 starts). Another learned potential relaxed the lowest again. DFT relaxed 6 of the proposed structures.", "reaction": "Ru(CO)5(g) → Ru(CO)5*", "its_energy_eV": {"covered": {"rev-vdW-DF2": -4.02, "r²SCAN+rVV10": -4.73, "optB88-vdW": -3.74, "RPBE": -1.47, "range": "3.26 eV, 93% of their mean size (0.99 eV without RPBE)", "signs": "agree"}, "clean": {"rev-vdW-DF2": -4.55, "r²SCAN+rVV10": -5.32, "optB88-vdW": -4.32, "RPBE": -2.15}}, "rise_from_the_clean_face_eV": {"rev-vdW-DF2": 0.53, "r²SCAN+rVV10": 0.58, "optB88-vdW": 0.58, "RPBE": 0.69, "range": "0.16 eV, 27% of their mean size (0.05 eV without RPBE)", "signs": "agree"}, "entrance": "PET-MAD pressed the molecule through the layer onto the slab and lifted it off in several ways, and DFT relaxed only the highest point of the lowest one or two, with the height of its centre held and springs that keep its bonds from stretching far, which can raise it. A point whose layer then moved by over 0.8 Å is passed over, so the easiest way in may be lower. It lay 3.8 Å from the slab, and at -0.30 eV against the free molecule in rev-vdW-DF2. So no clear barrier over the gas was seen, but the potential may hide one further in.", "in_rev-vdW-DF2": {"bonded": "Ru to 3 Ru; C to 3 Ru; C to 2 Ru (×2); O to 1 Ru (×2); C to 1 Ru", "bonded_on_the_clean_face": "Ru to 3 Ru; C to 3 Ru; C to 1 Ru (×2); C to 2 Ru; O to 1 Ru", "bonds_to_the_slab_Å": {"Ru1–Ru(s)": [2.71, 2.77, 3.0], "C2–Ru(s)": [2.01, 2.08, 2.19], "C4–Ru(s)": [1.97, 2.1], "C6–Ru(s)": [2.08, 2.44], "O7–Ru(s)": [2.27], "C8–Ru(s)": [2.01], "O9–Ru(s)": [2.39]}, "own_bonds_Å": {"Ru1–O3": 2.37, "C2–O3": 1.23, "Ru1–C4": 2.48, "Ru1–O5": 2.23, "C4–O5": 1.23, "Ru1–C6": 1.96, "C6–O7": 1.23, "Ru1–C8": 2.0, "C8–O9": 1.21, "Ru1–C10": 1.91, "C10–O11": 1.15}, "bader_charge_e": -1.38, "bader_charges_e": {"Ru1": 0.84, "C2": 0.48, "O3": -1.07, "C4": 0.53, "O5": -1.08, "C6": 0.56, "O7": -1.08, "C8": 0.63, "O9": -1.08, "C10": 0.97, "O11": -1.08}, "work_function_eV": {"the_layer_alone": 5.28, "with_it": 5.6}, "wavenumbers_cm-1": "54 57 88 102 104 142 152 170 181 220 237 257 289 301 345 359 362 376 387 402 415 432 444 461 477 493 525 616 1489 1508 1549 1589 2017", "to_the_nearest_spectators_Å": ["C6–H(l) 2.44", "O7–H(l) 2.52", "O9–H(l) 2.64"], "structure_Å": "Ru1 0.00 0.00 2.37; C2 -1.57 -1.97 1.39; O3 -1.31 -1.96 2.59; C4 -2.16 0.91 1.56; O5 -2.00 0.90 2.78; C6 1.04 1.55 1.79; O7 2.04 2.17 2.17; C8 1.44 -1.27 1.84; O9 2.09 -2.21 2.26; C10 0.72 0.06 4.13; O11 1.22 0.11 5.16; Ru(s) -1.48 -0.38 0.05; Ru(s) 1.31 -0.41 0.03; Ru(s) -0.06 1.93 0.07; Ru(s) -2.82 -2.74 0.01; Ru(s) -0.10 -2.77 -0.03; Ru(s) -2.82 1.93 0.02; Ru(s) 2.62 2.01 -0.02; Ru(s) 2.58 -2.74 -0.01; H(l) -0.16 3.52 1.00; H(l) 4.03 1.15 1.00; H(l) 4.00 -3.55 1.01"}, "doubts": ["Some of these results are doubtful; see the notes after them."], "notes_on_the_results": {"doubts": ["Ru(CO)5* has a ligand that touches its Ru only by another atom than the usual C, which is 2.71 Å away.", "In rev-vdW-DF2 1 of 6 starts of Ru(CO)5* didn't stay as they were. The lowest of those became Ru(CO)4* + CO*, 0.09 eV above the given state, which may be short-lived.", "On PET-MAD 14 of 56 starts of Ru(CO)5* broke up, so it may split where it reaches the slab, as most of those starts put it in a ready hole in the layer. Its state is only the lowest that stayed whole.", "Ru(CO)5* on the clean face has a ligand that touches its Ru only by another atom than the usual C, which is 2.73 Å away.", "Ru(CO)5* on the clean face has a ligand that touches its Ru only by another atom than the usual C, which is 2.76 Å away.", "In rev-vdW-DF2 2 of 4 starts of Ru(CO)5* on the clean face didn't stay as they were. The lowest of those became Ru(CO)3* + 2 CO*, 0.07 eV above the given state, which may be short-lived.", "On PET-MAD 85 of 112 starts of Ru(CO)5* on the clean face broke up, so it may split as it lands. Its state is only the lowest that stayed whole."]}, "run_times": ["a search for a fragment's layers with the learned potential PET-MAD (138 atoms): 2,236 s on 16 vCPUs (AMD EPYC).", "anneals by molecular dynamics, and relaxations with a learned potential, and not DFT (116 atoms): 110 s on one shared H100.", "relaxations with a learned potential, and not DFT, 2 runs (116 to 127 atoms): 1 to 2 s each on one shared H100.", "rev-vdW-DF2 relaxation of a slab in our DFT code, 11 runs (116 to 127 atoms): 65 to 1,172 s each on 16 vCPUs (AMD EPYC, Intel Xeon).", "rev-vdW-DF2 single point on a slab in our DFT code, with a search for lower electronic states, 8 runs (116 to 127 atoms): 39 to 2,608 s each on 16 vCPUs (AMD EPYC, Intel Xeon).", "a search for a fragment's poses with the learned potential PET-MAD (111 atoms): 2,005 s on 16 vCPUs (AMD EPYC).", "a search for a fragment's poses among spectators with the learned potential PET-MAD (127 atoms): 1,496 s on 16 vCPUs (AMD EPYC).", "a search for spectators' places around a held fragment with the learned potential PET-MAD (127 atoms): 186 s on 16 vCPUs (Intel Xeon).", "r²SCAN+rVV10 single point on a slab in our DFT code, with a search for lower electronic states, 4 runs (116 to 127 atoms): 326 to 424 s each on 16 vCPUs (AMD EPYC).", "optB88-vdW single point on a slab in our DFT code, with a search for lower electronic states, 4 runs (116 to 127 atoms): 90 to 431 s each on 16 vCPUs (AMD EPYC, Intel Xeon).", "RPBE single point on a slab in our DFT code, with a search for lower electronic states, 4 runs (116 to 127 atoms): 61 to 199 s each on 16 vCPUs (AMD EPYC, Intel Xeon).", "rev-vdW-DF2 force constants of an adsorbate by finite differences in our DFT code, 2 runs (127 atoms): 1,576 to 3,067 s each on 16 vCPUs (AMD EPYC, Intel Xeon).", "rev-vdW-DF2 relaxation with a molecule's height held in our DFT code, with the learned potential PET-MAD choosing the steps, 2 runs (127 atoms): 518 to 1,429 s each on 16 vCPUs (AMD EPYC, Intel Xeon)."]}